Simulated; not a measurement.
{"formula": "CsAlP2Se7", "space_group": "C2", "property": "relaxed structure and formation energy", "method": {"name": "r²SCAN+rVV10", "program": "dft"}, "notes": ["A learned potential took the relaxation's first steps, and DFT finished it. No distortion of lower symmetry was looked for, except any that an order of spins or orbitals brings, so the crystal may be unstable against one.", "The hull is built from a list of measured and predicted phases of these elements, in the same method. Most of those were relaxed by a learned potential and then loosely by DFT, which in a few left the potential's cell as it was.", "A label such as Se1 counts that element's sites, in the structure's order.", "The formation energy is relative to bcc Cs, fcc Al, black P (measured enthalpies usually start from red P or else from white P, which lies higher) and trigonal Se.", "Our list of phases has no other structure of this formula, so none was compared.", "The gap in r²SCAN+rVV10 is typically 20 to 30% too narrow, by our tests."], "values": {"formation_energy_eV_per_atom": -0.568, "energy_above_hull_meV_per_atom": 0, "cohesive_energy_eV_per_atom": 3.34, "band_gap_eV": 1.86, "gap_is_direct": true, "least_direct_gap_eV": 1.86, "density_g_per_cm3": 4.07, "volume_Å3_per_atom": 28.72, "magnetic_order": "none", "dimensions_of_bonding": 3, "is_polar": true, "nearest_neighbours_Å": {"P–Se": 2.18, "Al–Se": 2.55, "Cs–Se": 3.6}, "neighbours": {"Cs": "12 Se at 3.60 to 4.43 Å [2 more Se at 4.80 Å]", "Al": "6 Se (2 at 2.55, 2 at 2.57 and 2 at 2.59 Å) [AlSe₆ octahedron, angles 84 to 104°]", "P": "4 Se (1 at 2.18, 2 at 2.19 and 1 at 2.30 Å)", "Se1": "2 P at 2.30 Å (105° apart) and 2 Cs at 3.60 Å", "Se2": "1 P at 2.18 Å, 1 Al at 2.57 Å (P–Se–Al 114°) and 1 Cs at 3.67 Å", "Se3": "1 P at 2.19 Å, 1 Al at 2.55 Å (P–Se–Al 85°) and 2 Cs at 3.83 and 4.43 Å", "Se4": "1 P at 2.19 Å, 1 Al at 2.59 Å (P–Se–Al 84°) and 2 Cs at 3.86 and 4.28 Å"}, "shortest_distances_of_other_pairs_Å": {"Cs–P": 4.36}, "lowest_mixture_of_other_formulas": [{"formula": "AlPSe4", "space_group": "P-42c", "share_of_atoms": 0.545, "formation_energy_eV_per_atom": -0.471, "structure_is_by_analogy": true}, {"formula": "CsPSe3", "space_group": "P3_121", "share_of_atoms": 0.455, "formation_energy_eV_per_atom": -0.675, "structure_is_by_analogy": true}], "energy_above_that_mixture_meV_per_atom": -4}, "structure": {"cell": {"a": 9.105, "b": 10.095, "c": 6.937, "beta": 97.73}, "sites": [["Cs", "2a", 0, 0, 0], ["Al", "2b", 0, 0.5824, 0.5], ["P", "4c", 0.2008, 0.2327, 0.575], ["Se", "2b", 0, 0.0947, 0.5], ["Se", "4c", 0.141, 0.4101, 0.726], ["Se", "4c", 0.156, 0.6063, 0.2229], ["Se", "4c", 0.1806, 0.7544, 0.6771]], "relaxed_in": "r²SCAN+rVV10", "before_relaxation": {"source": "a calculated one from the Open Quantum Materials Database", "space_group": "C2", "cell": {"a": 9.212, "b": 10.337, "c": 7.406, "beta": 97.53}, "sites": [["Cs", "2a", 0, 0, 0], ["Al", "2b", 0, 0.5669, 0.5], ["P", "4c", 0.2032, 0.2194, 0.5688], ["Se", "2b", 0, 0.0864, 0.5], ["Se", "4c", 0.1504, 0.3996, 0.7066], ["Se", "4c", 0.1577, 0.5925, 0.2392], ["Se", "4c", 0.1747, 0.7352, 0.6689]]}}, "notes_on_the_results": {"notes": ["Through its 6 Se, Al shares edges with 2 P, and corners with 2 P. Through its 4 Se, P shares an edge with 1 Al, and corners with 1 Al and 1 P (P–Se–P 105°). That count leaves out Cs.", "No moments survive from a start with parallel spins.", "The band gap is direct, at Γ."], "on_the_method": {"known_error": "On compounds with a large volume per atom in our tests, it missed measured formation enthalpies by 0.06 eV per atom and volumes by 1.7% on average. Its competing phases and elements may have used any of our builds. Put on one zero, their energies agreed within 0.13 meV per atom in nine of ten, but about one magnetic run in fifty ended in another state."}}, "run_times": {"relaxation_and_ground_state": ["The learned potential PET-MAD, first guess at the structure, which DFT may not use (11 atoms): 13 s on 4 vCPUs (AMD EPYC).", "r²SCAN+rVV10 single point (11 atoms, 32 k-points, spin-polarised): 33 s on 4 vCPUs (Intel Xeon).", "r²SCAN+rVV10 single point (11 atoms, 128 k-points): 7 s on 16 vCPUs (AMD EPYC).", "r²SCAN+rVV10 relaxation (11 atoms, 32 k-points, 8 steps): 10 s on 16 vCPUs (AMD EPYC).", "r²SCAN+rVV10 single point with band energies (11 atoms, 36 k-points, bands at 72 k-points): 11 s on 16 vCPUs (AMD EPYC).", "r²SCAN+rVV10 single point with band energies (11 atoms, 36 k-points, bands at 5 k-points): 18 s on 4 vCPUs (Intel Xeon).", "Together these used 12 vCPU-minutes."]}}